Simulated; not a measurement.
{"formula": "EuRhAl4Si2", "space_group": "P4/mmm", "property": "orbital make-up of the electronic states", "method": {"name": "r²SCAN, with Löwdin's projections of the states", "program": "our DFT code", "known_error": "In our tests on 61 crystals, our DFT code and VASP agreed within 0.05 eV on a centre and 1 point on a share nine times in ten, but another choice of orbitals often changes a share by 10 to 60% of itself, and typically moves a centre by 0.1 eV, or by 0.3 for an early metal's d and 0.7 for a metal's p."}, "notes": ["Our DFT code projects the states on free atoms' orbitals, made orthogonal by Löwdin's method, and our own script averages over energy, so counts and shares are approximate.", "A shell's centre is the mean energy of the middle 80% of its filled states, over all its element's atoms, and its marks are the means around their 10% and 90% points. Its count includes its share of the bonds, so a formally empty shell has one too.", "Energies are from the Fermi level, and states are counted down to −12 eV, or −17 for Eu 5d, Al 3p and Si 3p. A shell may have gaps between its marks, so its centre is a mean and needn't be a level. Weight in a distant band can pull a mark far out, and the centre too.", "Densities of states are of both spins, and are converged to about 5%, except beside narrow peaks and in dips. Those at the Fermi level are averaged over about 0.1 eV, so beside a steep edge they take in its tail.", "The rest of the states lies in shells that aren't named, such as most elements' outer s, or in no orbital, as between the atoms. Most metals' empty p shells aren't projected on, so their neighbours' counts and shares take in part of that weight.", "The d shell of Eu is wide enough to take in part of the neighbours' states, so its weight in the filled states and at the Fermi level can be too high.", "These states are calculated without spin–orbit coupling, which would split Eu 4f.", "The remaining notes are on the crystal's structure and ground state.", "r²SCAN puts Eu's filled 4f levels too high, which narrows the gap of a compound of divalent Eu or closes it, and its volume can be 5% too small.", "r²SCAN can choose the wrong magnetic order in a metal."], "caution": "The crystal's structure or ground state is in some doubt; see the notes after the results.", "structure": {"cell": {"a": 4.172, "c": 8.226}, "sites": [["Eu", "1a", 0, 0, 0], ["Rh", "1b", 0, 0, 0.5], ["Al", "4i", 0, 0.5, 0.3321], ["Si", "2h", 0.5, 0.5, 0.1425]], "relaxed_in": "r²SCAN", "starting_structure": "a measured one from the Crystallography Open Database"}, "values": {"filled_shells": {"Eu 5d": {"electrons_per_atom": 1.9, "centre_eV": -3.8, "lower_mark_eV": -9.4, "upper_mark_eV": -0.8}, "Eu 4f": {"electrons_per_atom": 6.8, "centre_eV": -0.59, "lower_mark_eV": -0.8, "upper_mark_eV": -0.4}, "Rh 4d": {"electrons_per_atom": 8.6, "centre_eV": -3.48, "lower_mark_eV": -5.2, "upper_mark_eV": -2.0}, "Al 3p": {"electrons_per_atom": 2.0, "centre_eV": -4.14, "lower_mark_eV": -8.8, "upper_mark_eV": -1.0}, "Si 3p": {"electrons_per_atom": 2.9, "centre_eV": -3.84, "lower_mark_eV": -7.4, "upper_mark_eV": -1.3}}, "states_at_the_fermi_level_per_eV_per_atom": 0.28, "mean_states_per_eV_per_atom_in_ranges_from_the_fermi_level": {"−1.5 to 0 eV": 0.82, "−0.3 to 0 eV": 0.34, "0 to 0.3 eV": 0.24, "0 to 1.5 eV": 0.36}, "shares_at_the_fermi_level_percent": {"Al 3p": 38, "Eu 4f": 17, "Si 3p": 16, "Eu 5d": 10, "Rh 4d": 6, "the rest": 14}, "states_at_the_fermi_level_per_eV_per_atom_of_its_element": {"Eu 5d": 0.22, "Eu 4f": 0.37, "Rh 4d": 0.12, "Al 3p": 0.21, "Si 3p": 0.17}}, "ground_state": {"method": "r²SCAN", "program": "our DFT code", "energy_above_hull_meV_per_atom": 0, "magnetic_order": "antiferromagnetic", "kind_of_order_is_decided_in_this_method": false}, "notes_on_the_results": {"notes": ["Within 1.5 eV of the Fermi level the density of states, per eV and atom and averaged over about 0.1 eV, is highest (3.25) at −0.60 eV. It stays above half of that from −0.72 to −0.48 eV. Within 1.5 eV of the Fermi level it is lowest (0.22) at +0.60 eV.", "The remaining notes are on the crystal's structure and ground state.", "The magnetic order is undecided, since the lowest states are too close to rank with confidence."]}, "run_times": {"this_property": ["Our DFT code, r²SCAN single point with density of states (16 atoms, 180 k-points, 968-point k-mesh for the density of states, spin-polarised): 43 s on 16 vCPUs (AMD EPYC)."]}}